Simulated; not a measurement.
{"reaction": "[Pt(C₂O₄)(H₂O)₂] + C₂O₄²⁻ ⇌ [Pt(C₂O₄)₂]²⁻ + 2 H₂O", "what": "Binding of C₂O₄²⁻, to give Pt(II) with 2 × oxalate, at a net charge of −2", "ligand": {"name": "oxalate", "as_a_neutral_molecule": "C₂H₂O₄", "SMILES_without_its_movable_protons,_and_with_its_donors_numbered": "[O-:1]C(=[O:2])C([O-:3])=[O:4]"}, "about": "An equilibrium in water at 25 °C and infinite dilution, of the sort that decides what wet etches, cleans and polishes dissolve and keep in solution. A complex here has one central atom, and is given in its lowest form found, with whatever number of bound waters that has. Ions and ligands are crossed to fill series, so many of these species would really precipitate, polymerise or react further, or form too slowly to be seen, and none of that is considered.", "series": ["Binding of C₂O₄²⁻, to give M(II) with 2 × oxalate, at a net charge of −2", "Binding of L, with a charge of −2, to give Pt(II) with 2 × L, at a net charge of −2", "Binding of C₂O₄²⁻, to give Pt(II) with n × oxalate, at a net charge of +2 − 2n"], "method": {"solvent": "There are two models of the water, both inside a continuum. The fuller one gives each solute 12 explicit outer waters, beyond any that are bound to its centre. The other has no outer waters. The continuum has no hydrogen bonds, and hydrates small or highly charged ions too weakly, so without outer waters a reaction that neutralises charge is often too favourable by many powers of ten.", "structures": "The learned potential OrbMol-v2, with a cheap continuum and corrections from DFT, searched the number of bound waters, the donors, the protons' places, the shape and the conformation. The lowest forms were then relaxed in B3LYP-D4 by PySCF, in C-PCM water with SMD's radii, with def2-SVP on H to F, def2-TZVP on heavier atoms (less the main groups' f functions), and diffuse functions on N, chalcogens and halogens. They were ranked by their free energy in ωB97M-V, the main method, less 8 kJ/mol for each bound water, which is our estimate of its gain from outer waters. The lowest was given outer waters, as were any close second and any likely form with one or two more bound waters, which may last only among outer ones. The lowest of those was then taken, by that method and the potential's vibrations, or by DFT's own where those were in doubt. It's used in every method. The model with no outer waters uses the form from which that cluster was begun, which needn't be its own lowest. Except under its clusters, a species is described below as it is with no outer waters.", "outer_waters": "The learned potential searched about 250 arrangements of the outer waters on that form, and B3LYP-D4 relaxed the whole of the likeliest cluster in which the solute keeps its protons and ligands. Its vibrations are from one-sided differences of DFT's forces, less the potential's estimate of their anharmonic error. A solute X has the chemical potential of X(H₂O)₁₂, less that of (H₂O)₁₂ at a twelfth of the liquid's concentration. One minimum so stands for the liquid's many arrangements. Bound waters may come off as it relaxes, which leaves more than 12 outer ones, and those further ones are subtracted at water's own chemical potential. The solute's conformation isn't searched again among the waters, so it may keep an inner hydrogen bond that they would really open. A free ligand, or an ion with only water's ligands, usually has the mean of two or three independent searches. Any CCSD(T) value with outer waters is ωB97M-V's, plus what CCSD(T) changes in the reaction without them, in which each proton is for this counted as H₃O⁺ less H₂O. There is none if a species has another form among the waters.", "free_energies": "All methods share the terms for nuclear motion: a rigid rotor with B3LYP-D4's unscaled harmonic vibrations, from differences of its forces, with Grimme's free-rotor entropy for modes under about 100 cm⁻¹. Small imaginary wavenumbers, which waters' nearly free turns often give, count as real. The terms include the spin's multiplicity and the symmetry number, which for a complex and its clusters is that of its donors on the nearest ideal polyhedron, halved if it's chiral and its ligand isn't. A linear complex has the whole molecule's, if that is larger. Other forms, conformers and orbital degeneracy aren't counted. Solutes are at 1 mol/L, and water is the pure liquid.", "stand_ins": "So it searched again, with a closed-shell element standing in for the centre, for the forms and outer waters of [Pt(C₂O₄)₂]²⁻. DFT relaxed both results with the real element, and the second was taken if it was clearly lower or a new form.", "energies": "Final energies are single points by PySCF, in the def2-TZVPD basis with density fitting, in SMD's continuum of water at 25 °C, with SMD18's radii for Br and I and at least 2 Å for each metal. Elements past Kr have def2's scalar-relativistic core potentials, and there is no other relativity, no spin–orbit coupling and no counterpoise correction. The second continuum is C-PCM, with 1.2 times the van der Waals radii (1.32 Å for H, and at least 2.4 Å for metals) and no surface tensions. The values in a vacuum are on the same structures. There most ions with two or more negative charges don't bind their last electrons, which only the basis holds in. CCSD(T) is a composite estimate of its basis limit in a vacuum, with ωB97M-V's solvation energy added: Hartree–Fock in quadruple zeta, MP2's correlation extrapolated from triple and quadruple zeta (both by PySCF), and Psi4's DLPNO-CCSD(T) less its local MP2 in triple zeta, with its normal cut-offs, but for a tight one on pairs and looser ones on triples. The bases are jun-cc-pV(n+d)Z for H, B to F and Al to Cl, cc-pwCVnZ for the d block, and aug-cc-pwCVnZ less its highest diffuse shell for the heavier p block, with core potentials from Cu on. The d block's outer cores and the heavier p block's d shells are correlated, and other cores are frozen. On 14 small reactions of ours, the local approximation was 0.014 eV (0.6% of their mean size) from canonical CCSD(T) on average, and at most 0.04 eV (3%), and bound every complex a little too weakly.", "water": "With outer waters, a water molecule's chemical potential is the step from (H₂O)₁₂ to (H₂O)₁₃, by the means of about 16 searches of each. Without them, it's that of one molecule in the continuum, at 55.34 mol/L.", "properties": "Charges, spins and Wiberg's bond orders are of ωB97M-V's orbitals in SMD, in intrinsic atomic orbitals that are built on the free atoms' Hartree–Fock orbitals. The frontier levels are that calculation's too, where the lowest empty one is often a diffuse state, and the dipole is about the centre of mass.", "tests": "Of 464 species that were searched again with twice the starts, 13 came out over 14 kJ/mol lower with outer waters, which is 2.5 powers of ten in a constant, and 13 as much higher. The largest fall was 25 kJ/mol. Of 925 searches of outer waters on ions that had several, 1 ended over 25 kJ/mol above their middle one, or the lower of two. Such a stray is left out, but wouldn't be noticed in a complex with a ligand, which nearly always has only one. In 189 reactions with no outer waters, ωB97M-V/def2-QZVPPD was 2.9 kJ/mol from the main method on average (4.2% of their free energies' mean size). In 189 reactions with no outer waters, ωB97M-V by Psi4 was 0.9 kJ/mol from the main method on average (1.3% of their free energies' mean size).", "runs": "The runs below include those on rival forms, whose warnings needn't apply to the forms that are used."}, "results": [{"model": "with 12 outer waters", "equation": "[Pt(C₂O₄)(H₂O)₂] + C₂O₄²⁻ ⇌ [Pt(C₂O₄)₂]²⁻ + 2 H₂O", "known_error": "Against 553 binding constants that were measured, or follow from measured constants, ωB97M-V's values with 12 outer waters were 2.5 powers of ten off on average (50% of their mean size), with a mean error of +1.8. The other methods' average misses were: PBE0-D3(BJ) 3.3, r²SCAN-D4 2.9, CCSD(T) 2.5 (on 131). Between like-charged cases that differ only in the ion or the ligand, the 2741 changes were off by 67% of their measured mean size, and 92% of the 1754 of a power of ten or more had the right sign. Within one oxidation state, the 2708 changes were off by 67% of their measured mean size, and 92% of the 1736 of a power of ten or more had the right sign. The check of ωB97M-V, whose marks were 2 powers of ten, 50% and 85%, was missed. For the 172 with a ligand that we class, like this one, as binding by two donors, the mean error was +2.3, with a standard deviation of 1.8. For the 9 with this case's charges, the mean error was +1.2, with a standard deviation of 2.5. For the 9 with this ligand, the mean error was +1.9, with a standard deviation of 1.5. Too few have this ion to give an error for those.", "scatter": "Independent searches of one solute's outer waters scatter by about 6 kJ/mol, which here is a standard deviation of about 1.5 in the value.", "log₁₀ K of binding": {"ωB97M-V": 4.9, "PBE0-D3(BJ)": 4.7, "r²SCAN-D4": 4.7, "CCSD(T)": 5.6}, "agreement": "The 4 methods agree in sign, and span 0.9, or 18% of ωB97M-V's value. They share the structures and the model of the water, whose errors aren't in that spread."}, {"model": "with no outer waters", "equation": "[Pt(C₂O₄)(H₂O)₂] + C₂O₄²⁻ ⇌ [Pt(C₂O₄)₂]²⁻ + 2 H₂O", "known_error": "Against 553 binding constants that were measured, or follow from measured constants, ωB97M-V's values with no outer waters were 9.3 powers of ten off on average (185% of their mean size), with a mean error of +9.3. The other methods' average misses were: PBE0-D3(BJ) 10.0, r²SCAN-D4 10.1, LC-ωPBE-D3(BJ) 10.4, CCSD(T) 9.1 (on 188). Between like-charged cases that differ only in the ion or the ligand, the 2741 changes were off by 121% of their measured mean size, and 93% of the 1754 of a power of ten or more had the right sign. Within one oxidation state, the 2708 changes were off by 120% of their measured mean size, and 93% of the 1736 of a power of ten or more had the right sign. The check of ωB97M-V, whose marks were 2 powers of ten, 50% and 85%, was missed. For the 172 with a ligand that we class, like this one, as binding by two donors, the mean error was +9.8, with a standard deviation of 4.6. For the 9 with this case's charges, the mean error was +9.2, with a standard deviation of 4.6. For the 9 with this ligand, the mean error was +8.8, with a standard deviation of 1.9. Too few have this ion to give an error for those.", "log₁₀ K of binding": {"ωB97M-V": 18.2, "PBE0-D3(BJ)": 18.9, "r²SCAN-D4": 20.0, "LC-ωPBE-D3(BJ)": 18.8, "CCSD(T)": 18.9}, "agreement": "The 5 methods agree in sign, and span 1.8, or 10% of ωB97M-V's value. They share the structures and the model of the water, whose errors aren't in that spread.", "in_another_continuum": {"ωB97M-V in C-PCM": 25.5}}], "free_energy's_parts_kJ_per_mol": {"ωB97M-V energy in a vacuum": -520.2, "ωB97M-V SMD solvation": 425.2, "B3LYP-D4 nuclear motion, with spin and symmetry": -8.9, "total with no outer waters": -104.0, "ωB97M-V change to the model with outer waters": 76.0, "total with 12 outer waters": -28.0}, "species": [{"species": "[Pt(C₂O₄)(H₂O)₂]", "spin": "singlet", "spins_tried": ["singlet"], "coordination_number": 4, "shape": "square planar", "opposite_each_other": ["H₂O and carboxyl O of C₂O₄", "H₂O and carboxyl O of C₂O₄"], "bonds_to_the_centre": [{"donor": "carboxyl O of C₂O₄", "B3LYP-D4_lengths_Å": [2.002, 2.002], "ωB97M-V_bond_orders": [0.45, 0.44]}, {"donor": "H₂O", "B3LYP-D4_lengths_Å": [2.074, 2.075], "ωB97M-V_bond_orders": [0.32, 0.32]}], "ωB97M-V_charges_e": {"Pt": 0.92, "C₂O₄": -1.35, "H₂O, on average": 0.22}, "most_positive_proton": {"on": "O", "ωB97M-V_charge_e": 0.453, "B3LYP-D4_bond_length_Å": 0.975}, "ωB97M-V_levels_eV": {"highest filled": -9.653, "lowest empty": 0.49}, "ωB97M-V_dipole_D": 24.89, "ωB97M-V_SMD_solvation_energy_kJ_per_mol": -238.4, "CCSD_T1_diagnostic": 0.0197, "B3LYP-D4_zero_point_energy_kJ_per_mol": 205.2, "symmetry_number": 2, "searched": {"relaxations by the learned potential": 660, "constitutions ranked by DFT": 34, "forms that DFT began to relax": 10}, "its_clusters_with_outer_waters": [{"hydrogen_bonds_given_to_the_outer_waters": 4, "hydrogen_bonds_taken_from_them": 4, "ωB97M-V_charge_on_them_e": 0.23, "B3LYP-D4_bonds_to_the_centre_Å": {"carboxyl O of C₂O₄": [2.008, 2.025], "H₂O": [2.048, 2.048]}, "ωB97M-V_chemical_potential_less_that_with_no_outer_waters_kJ_per_mol": -30.8}]}, {"species": "C₂O₄²⁻", "spin": "singlet", "ωB97M-V_most_negative_donor's_charge_e": -0.78, "ωB97M-V_levels_eV": {"highest filled": -8.676, "lowest empty": 1.176}, "ωB97M-V_dipole_D": 0.0, "ωB97M-V_SMD_solvation_energy_kJ_per_mol": -932.7, "CCSD_T1_diagnostic": 0.0196, "B3LYP-D4_zero_point_energy_kJ_per_mol": 61.3, "symmetry_number": 4, "searched": {"relaxations by the learned potential": 176, "constitutions ranked by DFT": 1, "forms that DFT began to relax": 2}, "its_clusters_with_outer_waters": [{"hydrogen_bonds_given_to_the_outer_waters": 0, "hydrogen_bonds_taken_from_them": 8, "ωB97M-V_charge_on_them_e": -0.58, "ωB97M-V_chemical_potential_less_that_with_no_outer_waters_kJ_per_mol": -24.8}, {"hydrogen_bonds_given_to_the_outer_waters": 0, "hydrogen_bonds_taken_from_them": 8, "ωB97M-V_charge_on_them_e": -0.53, "ωB97M-V_chemical_potential_less_that_with_no_outer_waters_kJ_per_mol": -19.6}, {"hydrogen_bonds_given_to_the_outer_waters": 0, "hydrogen_bonds_taken_from_them": 8, "ωB97M-V_charge_on_them_e": -0.59, "ωB97M-V_chemical_potential_less_that_with_no_outer_waters_kJ_per_mol": -25.5}]}, {"species": "[Pt(C₂O₄)₂]²⁻", "spin": "singlet", "spins_tried": ["singlet"], "coordination_number": 4, "shape": "square planar", "bonds_to_the_centre": [{"donor": "carboxyl O of C₂O₄", "B3LYP-D4_lengths_Å": [2.029, 2.029, 2.029, 2.029], "ωB97M-V_bond_orders": [0.38, 0.38, 0.38, 0.38]}], "ωB97M-V_charges_e": {"Pt": 0.88, "C₂O₄, on average": -1.44}, "ωB97M-V_levels_eV": {"highest filled": -9.091, "lowest empty": 0.789}, "ωB97M-V_dipole_D": 0.03, "ωB97M-V_SMD_solvation_energy_kJ_per_mol": -684.3, "CCSD_T1_diagnostic": 0.0196, "B3LYP-D4_zero_point_energy_kJ_per_mol": 140.5, "symmetry_number": 4, "searched": {"relaxations by the learned potential": 616, "constitutions ranked by DFT": 33, "forms that DFT began to relax": 9}, "B3LYP-D4_harmonic_wavenumbers_cm⁻¹": "42 66 88 114 115 223 235 248 313 352 353 362 386 471 472 562 562 586 614 799 816 842 843 916 916 1282 1299 1391 1411 1691 1696 1701 1721", "B3LYP-D4_atoms_Å": "Pt 0.000 0.000 0.000; O 1.150 -1.659 0.206; C 0.550 -2.771 -0.078; O 1.071 -3.879 -0.012; C -0.934 -2.614 -0.526; O -1.367 -1.395 -0.551; O -1.606 -3.596 -0.824; O 1.368 1.395 0.550; C 0.937 2.615 0.518; O 1.611 3.597 0.808; C -0.548 2.771 0.072; O -1.150 1.659 -0.206; O -1.068 3.879 0.003", "its_clusters_with_outer_waters": [{"hydrogen_bonds_given_to_the_outer_waters": 0, "hydrogen_bonds_taken_from_them": 9, "ωB97M-V_charge_on_them_e": -0.48, "B3LYP-D4_bonds_to_the_centre_Å": {"carboxyl O of C₂O₄": [2.026, 2.026, 2.028, 2.03]}, "ωB97M-V_chemical_potential_less_that_with_no_outer_waters_kJ_per_mol": 3.8}], "the_first_cluster's_B3LYP-D4_atoms_Å": "Pt 0.000 0.000 0.000; O 1.233 -1.595 -0.220; C 0.637 -2.726 -0.356; O 1.212 -3.798 -0.558; C -0.909 -2.665 -0.245; O -1.386 -1.481 -0.066; O -1.605 -3.677 -0.329; O 1.394 1.468 0.076; C 0.921 2.656 0.216; O 1.612 3.673 0.298; C -0.628 2.747 0.271; O -1.227 1.601 0.195; O -1.197 3.827 0.374; O 0.354 -5.682 -2.521; H 0.730 -5.023 -1.902; H -0.309 -6.142 -1.960; O 4.405 3.422 0.252; H 4.733 4.328 0.344; H 3.426 3.511 0.265; O -3.451 -3.252 -2.393; H -4.321 -3.676 -2.336; H -3.004 -3.445 -1.543; O -2.963 -0.566 -3.118; H -3.220 0.053 -2.399; H -3.242 -1.454 -2.810; O 4.012 -3.753 -0.781; H 3.033 -3.770 -0.699; H 4.263 -4.680 -0.907; O -0.304 -1.411 -3.522; H -0.549 -2.339 -3.738; H -1.172 -0.993 -3.330; O -4.060 3.770 0.118; H -4.161 2.880 -0.277; H -3.092 3.840 0.249; O -1.528 -6.466 -0.605; H -2.416 -6.690 -0.920; H -1.558 -5.501 -0.432; O 0.916 6.339 0.861; H 1.795 6.734 0.958; H 1.093 5.395 0.658; O -3.712 1.148 -0.998; H -4.032 0.380 -0.471; H -2.830 1.334 -0.613; O -4.154 -1.225 0.383; H -3.195 -1.392 0.262; H -4.582 -1.848 -0.226; O -1.257 -4.006 -4.051; H -2.072 -3.864 -3.525; H -0.708 -4.627 -3.515"}], "run_times": ["a search by a learned potential (OrbMol-v2, with a cheap continuum), with single points by B3LYP-D4 in C-PCM water in PySCF (16 atoms): 143 s on 16 vCPUs (AMD EPYC).", "relaxation of the likeliest forms by B3LYP-D4 in C-PCM water, in PySCF, 4 runs (16 to 19 atoms): 245 to 360 s each on 8 vCPUs (AMD EPYC).", "a search by a learned potential (OrbMol-v2, with a cheap continuum), with single points and forces by B3LYP-D4 in C-PCM water in PySCF, 3 runs (19 to 22 atoms): 204 to 344 s each on 16 vCPUs (AMD EPYC, Intel Xeon).", "a search by a learned potential (OrbMol-v2, with a cheap continuum), with single points by B3LYP-D4 in C-PCM water in PySCF, 2 runs (3 to 6 atoms): 18 to 52 s each on 8 vCPUs (AMD EPYC).", "relaxation of the likeliest forms by B3LYP-D4 in C-PCM water, in PySCF, 2 runs (3 to 6 atoms): 17 to 27 s each on 4 vCPUs (AMD EPYC).", "vibrations by B3LYP-D4 in C-PCM water, in PySCF, 2 runs (3 to 6 atoms): 5 to 36 s each on 4 vCPUs (AMD EPYC).", "def2-TZVPD single points in PySCF, in four functionals in SMD water, and in ωB97M-V also in C-PCM and a vacuum, 5 runs (3 to 13 atoms): 11 to 553 s each on 4 vCPUs (AMD EPYC, Intel Xeon).", "vibrations by B3LYP-D4 in C-PCM water, in PySCF, 2 runs (13 atoms): 151 to 264 s each on 16 vCPUs (AMD EPYC, Intel Xeon).", "a search of outer waters by a learned potential (OrbMol-v2, with a cheap continuum), 5 runs (42 to 49 atoms): 415 to 925 s each on 32 vCPUs (AMD EPYC, Intel Xeon).", "relaxation with outer waters by B3LYP-D4 in C-PCM water, in PySCF, 6 runs (42 to 49 atoms): 591 to 2,362 s each on 16 vCPUs (AMD EPYC, Intel Xeon).", "vibrations with outer waters by B3LYP-D4 in C-PCM water, in PySCF, 7 runs (42 to 49 atoms): 1,340 to 2,262 s each on 32 vCPUs (AMD EPYC, Intel Xeon).", "def2-TZVPD single points in PySCF, in three functionals in SMD water, 4 runs (42 to 49 atoms): 539 to 1,158 s each on 16 vCPUs (AMD EPYC).", "a search by a learned potential (OrbMol-v2, with a cheap continuum and a closed-shell stand-in for the centre), with single points and forces by B3LYP-D4 in C-PCM water in PySCF (19 atoms): 794 s on 16 vCPUs (AMD EPYC).", "a search of outer waters by a learned potential (OrbMol-v2, with a cheap continuum), with a closed-shell stand-in for the centre (49 atoms): 876 s on 32 vCPUs (Intel Xeon).", "def2-TZVPD single points in PySCF, in three functionals in SMD water (49 atoms): 1,147 s on 32 vCPUs (AMD EPYC)."]}